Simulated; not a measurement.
{"formula": "Dy3NiGaSe7", "space_group": "P6_3", "property": "phonon spectrum", "method": {"name": "harmonic phonons by finite displacements in r²SCAN", "program": "Our DFT code for the forces and phonopy 4.13 for the interpolation, with our own scripts for the force constants and sums", "known_error": "In our tests of r²SCAN on magnetic insulators, mostly with a U, the highest optical frequency at Γ, without any longitudinal shift, was typically 1% from the measured one and at worst 35% (17 crystals), and the entropy, which lacks the spins' part, up to 22% too low (4)."}, "notes": ["The force constants are from frozen waves at 8 distinct wavevectors, on a superlattice that is at least 12 Å across.", "Its magnetic state has less symmetry than its space group, as has any distortion that comes with it, which can split modes, and where it makes two kinds of one named point, the softer is listed.", "The LO–TO splitting is from Born charges and ε∞ found by perturbation theory in our DFT code with PBEsol+U, on the crystal as relaxed in PBEsol+U, with a U of 6.2 eV on Ni, so the longitudinal modes and the highest frequency are less sure than the rest.", "The optical frequencies at Γ are without the shift of the longitudinal modes.", "The sums over the modes are given whether or not the crystal survives to each temperature, and leave out anharmonicity, thermal expansion and the spins' part.", "The sums also lack the part of the 4f electrons that are held in the core.", "An instability between the calculated wavevectors could be missed, as could a weak one to a uniform strain.", "The Debye temperature is that of a Debye spectrum with the same mean frequency, and can lie far from the usual one, which rests on the sound waves.", "The dispersion's lines are in the reciprocal axes of the conventional cell, and run from Γ up to the wave that doubles the primitive cell. A point with * is interpolated, which is least sure for the lowest branches, and can make a real mode imaginary. At ζ = 0 the longitudinal modes have their shift for that direction. The moments make some equivalent directions unlike. Each line is only one of those, and its indices don't say which.", "Our tests of these vibrations against measurement had no crystal with a partly filled 4f shell in the core.", "The remaining notes are on the crystal's structure and ground state.", "Dy is calculated as trivalent, with its 4f electrons held in the core, so their moment and levels are left out. Its PAW file is pslibrary's, regenerated with an added f projector that was set by agreement with VASP.", "r²SCAN can choose the wrong magnetic order, or give one to a crystal that really has none."], "caution": "The crystal's structure or ground state is in some doubt; see the notes after the results.", "structure": {"cell": {"a": 9.965, "c": 6.469}, "sites": [["Dy", "6c", 0.1597, 0.376, 0], ["Ni", "2a", 0, 0, 0.1676], ["Ga", "2b", "1/3", "2/3", 0.5761], ["Se", "2b", "1/3", "2/3", 0.2079], ["Se", "6c", 0.0841, 0.5631, 0.7327], ["Se", "6c", 0.1047, 0.235, 0.404]], "relaxed_in": "r²SCAN", "starting_structure": "a calculated one from the Materials Project"}, "values": {"has_imaginary_modes": false, "highest_frequency_cm-1": 278, "optical_frequencies_at_gamma_cm-1": [38, 54, 54, 58, 67, 67, 72, 72, 73, 76, 77, 77, 81, 81, 83, 83, 90, 90, 96, 96, 101, 101, 105, 107, 109, 111, 116, 128, 132, 132, 132, 132, 138, 138, 142, 143, 143, 146, 148, 148, 152, 152, 153, 156, 160, 160, 160, 160, 161, 162, 164, 164, 173, 173, 176, 177, 179, 179, 187, 187, 187, 210, 214, 254, 254, 262, 262, 271, 272], "highest_longitudinal_frequency_at_gamma_cm-1": 278, "frequencies_at_zone_boundary_cm-1": {"M": [31, 34, 39, 40, 54, 57, 57, 59, 62, 62, 65, 71, 74, 78, 79, 81, 82, 84, 89, 92, 94, 94, 95, 101, 103, 105, 110, 113, 117, 119, 120, 124, 129, 132, 132, 136, 137, 141, 144, 145, 146, 147, 149, 151, 151, 154, 155, 156, 157, 160, 162, 162, 164, 165, 172, 174, 175, 178, 180, 184, 186, 189, 189, 196, 211, 212, 254, 260, 262, 263, 271, 272], "L": [43, 43, 52, 52, 56, 56, 57, 57, 63, 63, 67, 67, 74, 74, 81, 81, 87, 87, 89, 89, 92, 92, 97, 97, 99, 99, 106, 106, 118, 118, 125, 125, 128, 128, 135, 135, 136, 136, 143, 143, 147, 147, 148, 148, 153, 153, 156, 156, 161, 161, 163, 163, 169, 169, 172, 172, 174, 174, 179, 179, 186, 186, 189, 189, 215, 215, 258, 258, 258, 258, 276, 276], "A": [44, 44, 46, 46, 50, 50, 55, 55, 56, 56, 75, 75, 81, 81, 83, 83, 88, 88, 90, 90, 92, 92, 97, 97, 98, 98, 102, 102, 110, 110, 126, 126, 128, 128, 136, 136, 138, 138, 144, 144, 151, 151, 151, 151, 152, 152, 157, 157, 162, 162, 163, 163, 171, 171, 171, 171, 174, 174, 177, 177, 185, 185, 190, 190, 215, 215, 257, 257, 258, 258, 277, 277]}, "dispersion_cm-1": {"(ζ, 0, 0)": {"ζ = 0": [0, 0, 0, 38, 54, 54, 58, 67, 67, 72, 72, 73, 76, 77, 77, 81, 82, 83, 84, 89, 89, 96, 100, 101, 101, 105, 107, 109, 111, 116, 128, 132, 132, 132, 133, 138, 142, 143, 143, 145, 146, 148, 148, 152, 153, 153, 156, 160, 160, 160, 161, 162, 164, 164, 166, 173, 176, 177, 179, 179, 186, 187, 187, 197, 210, 214, 254, 260, 262, 262, 271, 272], "ζ = 1/4*": [20, 21, 32, 40, 53, 54, 58, 59, 63, 67, 70, 72, 76, 77, 79, 81, 82, 84, 86, 91, 92, 95, 98, 101, 102, 103, 111, 111, 113, 118, 122, 129, 129, 133, 134, 136, 139, 142, 143, 145, 145, 147, 148, 151, 152, 154, 156, 157, 158, 160, 161, 162, 164, 165, 170, 173, 176, 177, 179, 182, 187, 187, 188, 197, 211, 213, 254, 260, 262, 262, 271, 272], "ζ = 1/2": [31, 34, 39, 40, 54, 57, 57, 59, 62, 62, 65, 71, 74, 78, 79, 81, 82, 84, 89, 92, 94, 94, 95, 101, 103, 105, 110, 113, 117, 119, 120, 124, 129, 132, 132, 136, 137, 141, 144, 145, 146, 147, 149, 151, 151, 154, 155, 156, 157, 160, 162, 162, 164, 165, 172, 174, 175, 178, 180, 184, 186, 189, 189, 196, 211, 212, 254, 260, 262, 263, 271, 272]}, "(ζ, ζ, 0)": {"ζ = 0": [0, 0, 0, 38, 54, 54, 58, 67, 67, 72, 72, 73, 76, 77, 77, 81, 82, 83, 84, 89, 89, 96, 100, 101, 101, 105, 107, 109, 111, 116, 128, 132, 132, 132, 133, 138, 142, 143, 143, 145, 146, 148, 148, 152, 153, 153, 156, 160, 160, 160, 161, 162, 164, 164, 166, 173, 176, 177, 179, 179, 186, 187, 187, 197, 210, 214, 254, 260, 262, 262, 271, 272], "ζ = 1/3*": [36, 40, 40, 42, 50, 50, 58, 58, 61, 66, 66, 66, 79, 79, 79, 81, 81, 83, 87, 93, 93, 93, 103, 103, 103, 103, 103, 115, 117, 117, 124, 124, 125, 133, 135, 135, 138, 138, 144, 146, 146, 148, 149, 149, 150, 153, 156, 156, 158, 159, 159, 165, 165, 165, 173, 173, 175, 177, 183, 183, 186, 190, 192, 192, 211, 211, 254, 261, 261, 263, 272, 272], "ζ = 1/2": [31, 34, 39, 40, 54, 57, 57, 59, 62, 62, 65, 71, 74, 78, 79, 81, 82, 84, 89, 92, 94, 94, 95, 101, 103, 105, 110, 113, 117, 119, 120, 124, 129, 132, 132, 136, 137, 141, 144, 145, 146, 147, 149, 151, 151, 154, 155, 156, 157, 160, 162, 162, 164, 165, 172, 174, 175, 178, 180, 184, 186, 189, 189, 196, 211, 212, 254, 260, 262, 263, 271, 272]}, "(0, 0, ζ)": {"ζ = 0": [0, 0, 0, 38, 54, 54, 58, 67, 67, 72, 72, 73, 77, 77, 77, 81, 81, 83, 83, 89, 89, 96, 96, 101, 101, 105, 107, 109, 111, 118, 132, 132, 132, 132, 135, 138, 138, 142, 143, 143, 148, 148, 150, 152, 152, 156, 159, 160, 160, 161, 161, 162, 164, 164, 167, 173, 173, 177, 179, 179, 187, 187, 187, 190, 213, 214, 254, 254, 262, 262, 272, 278], "ζ = 1/4*": [26, 26, 42, 49, 49, 52, 56, 60, 60, 64, 65, 70, 78, 80, 80, 83, 85, 86, 87, 91, 92, 96, 96, 100, 100, 101, 106, 108, 110, 113, 125, 131, 132, 134, 135, 135, 137, 138, 142, 144, 148, 148, 148, 149, 155, 156, 159, 159, 161, 161, 161, 163, 165, 165, 171, 173, 175, 176, 176, 184, 184, 185, 188, 189, 214, 215, 255, 255, 260, 260, 274, 278], "ζ = 1/2": [44, 44, 46, 46, 50, 50, 55, 55, 56, 56, 75, 75, 81, 81, 83, 83, 88, 88, 90, 90, 92, 92, 97, 97, 98, 98, 102, 102, 110, 110, 126, 126, 128, 128, 136, 136, 138, 138, 144, 144, 151, 151, 151, 151, 152, 152, 157, 157, 162, 162, 163, 163, 171, 171, 171, 171, 174, 174, 177, 177, 185, 185, 190, 190, 215, 215, 257, 257, 258, 258, 277, 277]}}, "density_of_states": {"bin_width_cm-1": 20, "percent_of_modes": [0, 2, 9, 10, 13, 8, 11, 16, 14, 7, 3, 0, 4, 4]}, "mean_frequency_cm-1": 135, "mean_frequency_by_element_cm-1": {"Dy": 93, "Ni": 138, "Ga": 186, "Se": 144}, "debye_temperature_of_the_mean_frequency_K": 258, "widest_gap_cm-1": 39, "branch_groups": [{"branches": 64, "range_cm-1": [0, 197], "kinetic_energy_percent": {"Se": 58, "Dy": 28}}, {"branches": 2, "range_cm-1": [210, 215], "kinetic_energy_percent": {"Se": 97}}, {"branches": 4, "range_cm-1": [254, 263], "kinetic_energy_percent": {"Ga": 51, "Se": 48}}, {"branches": 2, "range_cm-1": [271, 278], "kinetic_energy_percent": {"Ga": 56, "Se": 44}}], "zero_point_energy_meV_per_atom": 25.0, "vibrational_free_energy_meV_per_atom": {"50 K": 24, "100 K": 19, "200 K": -5, "298 K": -40, "600 K": -192, "1000 K": -453}, "vibrational_entropy_J_per_K_mol_atoms": {"50 K": 5.4, "100 K": 15.2, "200 K": 29.6, "298 K": 39.0, "600 K": 56.1, "1000 K": 68.7}, "isochoric_heat_capacity_J_per_K_mol_atoms": {"50 K": 9.8, "100 K": 18.2, "200 K": 22.8, "298 K": 23.9, "600 K": 24.7, "1000 K": 24.9}, "isochoric_specific_heat_at_298_K_J_per_g_K": 0.246, "mean_on_site_force_constant_N_per_m": {"Dy": 101, "Ni": 71, "Ga": 173, "Se": 110}, "rms_displacement_along_one_axis_at_298_K_Å": {"Dy": 0.1, "Ni": 0.102, "Ga": 0.094, "Se": 0.094}, "rms_displacement_along_one_axis_at_0_K_Å": {"Dy": 0.037, "Ni": 0.049, "Ga": 0.042, "Se": 0.042}, "rms_displacement_by_axis_at_298_K_Å": {"Dy": {"c": 0.097, "perpendicular to c": 0.101}, "Ni": {"c": 0.104, "perpendicular to c": 0.101}, "Ga": {"c": 0.085, "perpendicular to c": 0.099}, "Se": {"c": 0.093, "perpendicular to c": 0.095}}}, "ground_state": {"method": "r²SCAN", "program": "our DFT code", "energy_above_hull_meV_per_atom": 26, "magnetic_order_without_4f_moments": "antiferromagnetic"}, "notes_on_the_results": {"notes": ["The zone's boundary is listed only where a wave doubles the cell. The softest mode there has 56% of its kinetic energy on Dy and 38% on Se, and moves the atoms mostly perpendicular to c. Dy moves furthest.", "The forces are those of its calculated antiferromagnetic order at 0 K.", "The remaining notes are on the crystal's structure and ground state.", "Without a U, the gap in r²SCAN of a compound with moments on an open d shell can be several times too narrow."]}, "run_times": {"this_property": ["Our DFT code, r²SCAN single point, 327 runs (spin-polarised): from 61 s (48 atoms, 32 k-points) to 9.8 min (96 atoms, 16 k-points) on 16 vCPUs, summing to 17 h.", "Our DFT code, PBEsol+U single point, 2 runs (48 atoms, spin-polarised): 89 s (12 k-points) and 20 min (40 k-points) on 16 vCPUs.", "Our DFT code, PBEsol+U relaxation (48 atoms, 12 k-points, spin-polarised, 8 steps): 13 min on 16 vCPUs (AMD EPYC).", "Our DFT code, PBEsol+U single point with band energies (48 atoms, 40 k-points, bands at 45 k-points, spin-polarised): 11 min on 32 vCPUs (AMD EPYC).", "Our DFT code, PBEsol+U single point with band energies (48 atoms, 40 k-points, bands at 20 k-points, spin-polarised): 16 min on 16 vCPUs (AMD EPYC).", "Our DFT code, PBEsol+U DFPT permittivity and Born charges with their ground state (48 atoms, 24 k-points, spin-polarised): 2.7 h on 32 vCPUs (Intel Xeon).", "phonopy, phonon spectrum and thermal properties from given force constants (24 atoms): 5 s on 4 vCPUs (AMD EPYC).", "phonopy, phonon density of states from given force constants (24 atoms): 3 s on 4 vCPUs (AMD EPYC).", "phonopy, phonon dispersion from given force constants (24 atoms): 2 s on 4 vCPUs (AMD EPYC).", "Together these used 375 vCPU-hours."]}}